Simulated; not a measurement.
{"formula": "PuOSe", "space_group": "P4/nmm", "property": "phonon spectrum", "method": {"name": "harmonic phonons by finite displacements in r²SCAN", "program": "Our DFT code for the forces and phonopy 4.13 for the interpolation, with our own scripts for the force constants and sums", "known_error": "In our tests of r²SCAN, 11 of 136 crystals with a measured structure had an imaginary mode, and in 7 crystals whose lowest mode was at 20i to 73i cm⁻¹, VASP's lay within 9 cm⁻¹ of it."}, "notes": ["The force constants are from frozen waves at 8 distinct wavevectors, on a superlattice that is at least 7 Å across.", "Its magnetic state has less symmetry than its space group, as has any distortion that comes with it, which can split modes, and where it makes two kinds of one named point, the softer is listed.", "The electrons are smeared by 0.15 eV, which weakens any anomaly that comes from the Fermi surface.", "The zone's boundary is listed only where a wave doubles the cell.", "The k-points can move a metal's low modes far: in our tests a denser mesh raised one by half in one metal, and made a large imaginary one real in another.", "The dispersion's lines are in the reciprocal axes of the conventional cell, and run from Γ up to the wave that doubles the primitive cell. A point with * is interpolated, which is least sure for the lowest branches, and can make a real mode imaginary. On a superlattice under 10 Å across, a low mode with * can be off by half or more, as one was in our test of HfVGe. The moments make some equivalent directions unlike. Each line is only one of those, and its indices don't say which.", "A negative frequency is an imaginary one.", "The vibrations are calculated without spin–orbit coupling, which can shift them with such heavy atoms.", "We haven't tested the vibrations of any compound of Np, Pu, Am or Cm against measurement.", "The remaining notes are on the crystal's structure and ground state.", "A partly filled 5f shell has several states in r²SCAN, and a calculation can end in one that is up to 0.1 eV per atom above the lowest, with another gap and another ranking of the magnetic orders.", "r²SCAN puts the filled 5f levels of plutonium too high and the empty ones too low, so the real gap may be much wider than r²SCAN's.", "r²SCAN can choose the wrong magnetic order, or give one to a crystal that really has none."], "caution": "Some of these results are doubtful; see the notes after them.", "values": {"has_imaginary_modes": true, "most_imaginary_frequency_cm-1": -345, "most_imaginary_at": "Γ", "highest_frequency_cm-1": 501, "optical_frequencies_at_gamma_cm-1": [-345, 34, 89, 121, 133, 135, 144, 147, 155, 169, 306, 368, 440, 441, 459], "frequencies_at_zone_boundary_cm-1": {"Z": [-332, 40, 45, 46, 70, 72, 103, 115, 127, 146, 159, 160, 186, 309, 368, 441, 459, 494], "R": [49, 67, 82, 88, 123, 123, 128, 128, 153, 158, 158, 165, 356, 366, 378, 391, 423, 425], "X": [50, 67, 88, 95, 123, 127, 129, 137, 142, 144, 161, 161, 356, 365, 376, 392, 428, 428], "M": [87, 87, 98, 98, 123, 123, 153, 153, 155, 155, 162, 162, 286, 286, 326, 326, 501, 501], "A": [88, 88, 97, 97, 121, 121, 153, 153, 159, 159, 160, 160, 286, 286, 325, 325, 493, 493]}, "dispersion_cm-1": {"(ζ, 0, 0)": {"ζ = 0": [-345, 0, 0, 0, 34, 89, 121, 133, 135, 144, 147, 155, 169, 306, 368, 440, 441, 459], "ζ = 1/8*": [-299, 14, 28, 49, 72, 89, 121, 130, 134, 145, 149, 155, 167, 313, 365, 432, 447, 454], "ζ = 1/4*": [-133, 46, 53, 89, 96, 109, 122, 126, 136, 139, 153, 157, 173, 333, 359, 412, 441, 455], "ζ = 3/8*": [70, 73, 88, 92, 118, 126, 129, 132, 140, 143, 156, 161, 295, 357, 359, 389, 420, 448], "ζ = 1/2": [83, 83, 89, 89, 122, 122, 135, 135, 139, 139, 162, 162, 364, 364, 393, 393, 402, 402]}, "(ζ, ζ, 0)": {"ζ = 0": [-345, 0, 0, 0, 34, 89, 121, 133, 135, 144, 147, 155, 169, 306, 368, 440, 441, 459], "ζ = 1/8*": [-263, 23, 36, 65, 78, 101, 120, 129, 137, 146, 150, 156, 166, 326, 363, 425, 438, 465], "ζ = 1/4*": [45, 57, 76, 99, 114, 124, 128, 131, 139, 150, 151, 158, 210, 346, 379, 393, 401, 490], "ζ = 3/8*": [79, 80, 100, 102, 121, 125, 144, 148, 151, 152, 159, 161, 275, 326, 332, 345, 471, 500], "ζ = 1/2": [87, 87, 98, 98, 123, 123, 153, 153, 155, 155, 162, 162, 286, 286, 326, 326, 501, 501]}, "(0, 0, ζ)": {"ζ = 0": [-345, 0, 0, 0, 34, 89, 121, 133, 135, 144, 147, 155, 169, 306, 368, 440, 441, 459], "ζ = 1/8*": [-343, 15, 15, 24, 36, 87, 122, 124, 140, 144, 147, 157, 172, 307, 368, 441, 448, 459], "ζ = 1/4*": [-339, 28, 28, 39, 46, 82, 114, 123, 131, 146, 152, 159, 178, 308, 368, 441, 459, 468], "ζ = 3/8*": [-334, 37, 40, 44, 63, 76, 106, 119, 127, 146, 157, 160, 184, 309, 368, 441, 459, 487], "ζ = 1/2": [-332, 40, 45, 46, 70, 72, 103, 115, 127, 146, 159, 160, 186, 309, 368, 441, 459, 494]}}, "density_of_states": {"bin_width_cm-1": 40, "percent_of_modes": [2, 10, 16, 32, 6, 1, 1, 2, 8, 6, 5, 6, 2], "percent_imaginary": 2.1}, "mean_frequency_cm-1": null, "zero_point_energy_meV_per_atom": null, "vibrational_entropy_J_per_K_mol_atoms": null, "isochoric_heat_capacity_J_per_K_mol_atoms": null}, "structure": {"origin_choice": 2, "cell": {"a": 3.895, "c": 6.953}, "sites": [["Pu", "2c", 0.25, 0.25, 0.1828], ["O", "2a", 0.75, 0.25, 0], ["Se", "2c", 0.25, 0.25, 0.6306]], "relaxed_in": "r²SCAN", "starting_structure": "a calculated one from the Alexandria database"}, "ground_state": {"method": "r²SCAN", "program": "our DFT code", "energy_above_hull_meV_per_atom": 0, "magnetic_order": "antiferromagnetic", "kind_of_order_is_decided_in_this_method": false}, "notes_on_the_results": {"notes": ["The imaginary modes weren't calculated again with more k-points, although too few can make one where the bands are steep.", "There are imaginary modes at 2 of the 8 wavevectors that were calculated. The lowest calculated mode is 345i cm⁻¹ at Γ. It has 86% of its kinetic energy on O and 11% on Pu, and moves the atoms mostly perpendicular to c. O moves furthest. So in r²SCAN the crystal would distort at 0 K, but that functional can invent such a mode in a magnetic metal. In our test it gave a stable ferromagnet (hcp Co) a mode of about 250i cm⁻¹ in two codes, where PBEsol has a real one at 266 cm⁻¹.", "The sums over the modes don't count as values, since they need every mode to be real. With every imaginary mode, which is 2.1% of all, taken as a real one of the same size, the sums over the zone give a mean frequency of 205 cm⁻¹, a zero-point energy of 38.1 meV per atom, and at 298 K an entropy of 31.9 and a heat capacity of 22.5 J/(K·mol of atoms).", "It's calculated as a metal, without LO–TO splitting, so if the real crystal has a gap, the top of each band of modes may be too low.", "The forces are those of its calculated antiferromagnetic order at 0 K.", "The remaining notes are on the crystal's structure and ground state.", "The ground state's moments on plutonium are the spins alone, without the orbital moments that spin–orbit coupling brings. The real moments on plutonium, and their order, may be quite different, or they may vanish.", "The magnetic order is undecided, since the lowest states are too close to rank with confidence.", "A distortion to a lower symmetry strains the crystal by up to 0.4% and shifts atoms by up to 0.04 Å, which is averaged out in the structure that is given."]}, "run_times": {"this_property": ["Our DFT code, r²SCAN single point, 56 runs (spin-polarised): from 2.1 min (6 atoms, 960 k-points) to 14 min (12 atoms, 480 k-points) on 16 vCPUs, summing to 6.7 h.", "phonopy, phonon spectrum and thermal properties from given force constants (6 atoms): 2 s on 4 vCPUs (Intel Xeon).", "phonopy, phonon density of states from given force constants (6 atoms): 1 s on 4 vCPUs (Intel Xeon).", "phonopy, phonon dispersion from given force constants (6 atoms): 1 s on 4 vCPUs (Intel Xeon).", "Together these used 108 vCPU-hours."]}}